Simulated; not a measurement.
{"title": "HF splitting its H–F bond, from starts over Mg and O, on bare MgO(100)", "sort": "an etchant's dissociation", "process": "chemical etching, by neutral molecules or atoms in a vacuum, with no ions, light or solvent", "equation": "the surface + HF(g) → F (on 1 Mg) + H (on 1 O)", "notation": "A star marks an atom that is bound to the rest of the solid, a dot a dangling bond, and (g) one molecule or atom in the gas.", "surface": "bare MgO(100).", "molecules": ["HF, hydrogen fluoride"], "series": [{"series": "A molecule parts over two of the surface's atoms (the proton's relay: none; the surface: bare MgO(100); the atoms to which its halves are drawn: Mg and O)", "what_changes": "the etchant", "here": "HF"}, {"series": "A molecule parts over two of the surface's atoms (the etchant: HF; the proton's relay: none; the atoms to which its halves are drawn: a cation and O)", "what_changes": "the surface and its site", "here": "bare MgO(100); Mg and O"}, {"series": "A molecule parts over two of the surface's atoms (the etchant: HF; the proton's relay: none; the surface: bare MgO(100); the atoms to which its halves are drawn: Mg and O; the earlier steps' gas: HF)", "what_changes": "the number of earlier steps on that atom", "here": "0"}], "method": {"slab": "The slab was cut from the bulk crystal, with 3 planes, of which the lowest is held. Its back is bare and relaxed. For this record DFT relaxed all but the 32 held atoms of the slab's 96 (Mg₄₈O₄₈), in a periodic cell of 11.87 by 11.87 Å at 90° (1.41 nm²) that is 20 Å high. The cell's sides and the held atoms' places were set beforehand, with our DFT code, another plane-wave PAW code.", "dft": "Plane-wave PAW DFT in VASP 6.6.1, with a cutoff of 500 eV, the Γ point alone, Gaussian smearing of 0.01 eV and a dipole correction. Each gas is one molecule in a box, at the same cutoff. The PAW datasets are VASP's F_GW_new, H_GW, Mg and O_GW_new, whose projectors are applied in real space on slabs. Structures were converged on r²SCAN+rVV10's own forces, to 0.03 eV/Å unless a doubt says otherwise, by our optimiser, in which a learned potential only chooses the next point. Each energy is then a single point from a fresh start, with its total moment held at a whole number. Where a closed shell on a slab had orbitals that polarise easily, or a narrow gap, a start with opposed moments was tried too, and a triplet if that won, if the gap was narrow or, in r²SCAN+rVV10, if one atom had filled and empty levels close together. A molecule with a small gap was tried at other total moments. Other methods began from r²SCAN+rVV10's moments, and on a slab kept an open shell's total. The lowest state is given, and that search can miss a lower one. The values in HSE06-D3(BJ), rev-vdW-DF2 and RPBE are such single points on r²SCAN+rVV10's structures, and not those methods' own minima or saddles. RPBE has no dispersion term, so can put a state that dispersion binds, as it does a large adsorbed molecule, far too high. Short launches in RPBE start each run, seed its spins, and print the charges of r²SCAN+rVV10's orbitals, which they then hold still. Their energies and forces, of which VASP can warn, aren't used. HSE06's exact exchange is on VASP's coarser grid (PRECFOCK = Fast), which by an estimate puts about 1% of such cases off by 0.02 to 0.05 eV, or over 10% of a small value.", "search": "Paths were searched with the potential PET-MAD (PET-MAD-S 1.6, learned from r²SCAN without spin), with D3(BJ) added. From 4 choices of reacting atoms it relaxed 80 poses with the bonds half made, tried to climb from 4 of them to saddles, and drove the bonds from 10 other starts, and found 10 paths, repeats included. One of the lowest paths was then tried in DFT. A lower path, or another reaction altogether, may exist. Any barrier between the gas and the path's start wasn't searched for in DFT. Beside those counts, a second search from 24 new starts, with another learned potential, offered DFT no further path.", "zero_point_terms": "They are harmonic, from the vibrations of 12 atoms at and around the reacting bonds, with all the others held. DFT's are from central differences of 0.03 Å, which soften the turning of an X–H, so that a free H₂'s or HF's reads up to about 200i cm⁻¹. "}, "known_errors": ["This sort of step hasn't been checked against measurements. Where 17 saddles from the same search were set against experiments, mostly for small molecules on silicon and metals, r²SCAN+rVV10's energy from the gas was off by 0.38 eV on average (70% of their mean size), and too low in 16. These checks, and any counts of repeated searches, are from calculations in our DFT code, another code. The quickest 26 of 28 steps that were searched afresh in both codes had the same sort of outcome, though in one a search found only a part of the path. Their r²SCAN+rVV10 barriers and other energies differed by a mean 0.018 eV (under 2%), and by at most 0.05 eV but for two reaction energies (0.13 and 0.28 eV), whose searches probably found different products. The other 2 weren't compared.", "In a random 44 steps with a whole barrier, a harder search from another seed moved that by a mean 0.04 eV (3%), and lowered no highest saddle by over 0.05 eV, but in two it found only a barrier 0.3 or 0.5 eV (5 or 48%) higher. Of eight with a partial or stray path, it lowered one by 1.05 eV (75% of those barriers' mean). Of 11 with no barrier, it gave a saddle in one. ", "Energies are electronic ones, extrapolated to no smearing, with no zero-point, thermal or entropy terms and no spin–orbit coupling. They hold for this slab and coverage, and the slab's size wasn't varied for this case."], "reacting_bonds": {"mechanism_searched": "The molecule's F is drawn towards Mg, but may end elsewhere. Its H is drawn towards O, but may end elsewhere.", "site_and_mechanism": "over two bonded atoms", "bonds_to_break": ["F97–H98"], "pairs_that_the_search_drew_together": ["Mg65–F97", "O81–H98"]}, "outcome": "No barrier was found along this path. DFT followed it downhill to the reacted state. It starts 0.16 eV below the reactants apart, with the gas's nearest atom 2.8 Å from one of the surface's.", "values": [{"quantity": "barrier from the path's start to its end", "definition": "No saddle was found, in r²SCAN+rVV10. The other methods didn't test that.", "eV": {"r²SCAN+rVV10": 0.0}}, {"quantity": "reaction energy", "definition": "The energy of the path's end less that of the reactants apart. It's negative where the step releases energy. The product is the minimum in which this path ends, and may not be the lowest.", "eV": {"r²SCAN+rVV10": -1.16, "HSE06-D3(BJ)": -1.11, "rev-vdW-DF2": -1.0, "RPBE": -0.67}, "agreement": "The slab's 3 methods with dispersion agree on the sign, and span 0.16 eV, or 14% of r²SCAN+rVV10's value. RPBE, without dispersion, has the same sign as r²SCAN+rVV10.", "zero_point_term_to_add_eV": {"r²SCAN+rVV10": 0.08}}], "notes": ["A separate search over sites and conformers found no product of this equation alone that lies more than 0.05 eV below this path's."], "states": {"about": "All of these are r²SCAN+rVV10's, unless a key names another method. An atom's number is its place in the cell, and a bonded neighbour is any atom within about 1.3 times the sum of the covalent radii, which at a saddle can be a mere contact. Energies count from the surface before the step, with any arriving gas far away. Stiff vibrations are the harmonic ones above 1300 cm⁻¹, of the atoms around the reacting bonds alone. A slab's gap and edges are those of the whole thin slab at its k-points, surface states and underside included, so they aren't the material's own. Where a molecule has no bound empty level, its LUMO is a state of its box. The dipole is the whole cell's, and is positive where its positive end is on top. Bader's charges are from VASP's smooth valence density, in basins that critic2 found, and in tests lay up to 0.23 e from those of our DFT code (about 6% of Si's, and 10% of H's). ", "in_order": [{"state": "the surface before the step", "is": "a minimum", "bonded_neighbours_Å": {"Mg65": "O49 2.07, O84 2.10, O93 2.10, O96 2.10, O81 2.10", "O81": "Mg69 2.10, Mg70 2.10, Mg66 2.10, Mg65 2.10, Mg33 2.12"}, "bader_charges_e": {"Mg65": 1.68, "O81": -1.67}, "gap_eV": {"r²SCAN+rVV10": 4.07, "HSE06-D3(BJ)": 4.86}, "band_edges_from_the_vacuum_eV": {"r²SCAN+rVV10": {"highest_filled": -5.47, "lowest_empty": -1.4}, "HSE06-D3(BJ)": {"highest_filled": -6.12, "lowest_empty": -1.26}}, "dipole_e_Å": -0.02}, {"state": "the arriving gas", "is": "a molecule of HF", "lengths_Å": {"F97–H98": 0.92}, "stiff_vibrations_per_cm": [4055], "bonded_neighbours_Å": {"F97": "H98 0.92", "H98": "F97 0.92"}, "bader_charges_e": {"F97": -0.77, "H98": 0.77}, "homo_lumo_gap_eV": {"r²SCAN+rVV10": 9.72, "HSE06-D3(BJ)": 10.73}}, {"state": "the path's start", "is": "no minimum, but the point from which DFT's free relaxation began, as the potential's search placed it", "energy_eV": -0.16, "lengths_Å": {"F97–H98": 0.93, "Mg65–F97": 3.93, "O81–H98": 2.82}}, {"state": "the path's end", "is": "a minimum", "energy_eV": -1.16, "lengths_Å": {"F97–H98": 1.39, "Mg65–F97": 1.94, "O81–H98": 1.04}, "stiff_vibrations_per_cm": [2368], "bonded_neighbours_Å": {"Mg65": "F97 1.94, O96 2.01, O84 2.13, O93 2.13, O49 2.25, O81 2.39", "O81": "H98 1.04, Mg70 2.05, Mg66 2.18, Mg69 2.18, Mg33 2.20, Mg65 2.39", "F97": "Mg65 1.94", "H98": "O81 1.04"}, "bader_charges_e": {"Mg65": 1.69, "O81": -1.59, "F97": -0.84, "H98": 0.67, "sum over the atoms from the gas": -0.17}, "gap_eV": {"r²SCAN+rVV10": 4.14, "HSE06-D3(BJ)": 4.94}, "dipole_e_Å": -0.42}]}, "structures": {"about": "Positions in Å of the reacting groups and the atoms that hold them, with the vacuum along +z. The minima and saddles are r²SCAN+rVV10's. The slab is periodic in its plane, so two bonded atoms may be printed a cell apart.", "the path's start": "Mg33 13.33 13.34 8.12; O49 11.85 11.86 8.12; Mg65 11.84 11.85 10.19; Mg66 11.84 14.83 10.19; Mg69 14.82 11.85 10.19; Mg70 14.82 14.83 10.19; O81 13.33 13.34 10.30; O84 13.33 10.38 10.23; O93 10.36 13.34 10.23; O96 10.36 10.37 10.23; F97 12.82 12.65 13.91; H98 13.04 12.99 13.08", "the path's end": "Mg33 13.32 13.33 8.10; O49 11.85 11.87 8.15; Mg65 11.74 11.75 10.39; Mg66 11.79 14.88 10.19; Mg69 14.87 11.80 10.19; Mg70 14.88 14.89 10.19; O81 13.43 13.44 10.29; O84 13.35 10.36 10.20; O93 10.35 13.36 10.20; O96 10.33 10.34 10.23; F97 12.35 12.36 12.13; H98 13.10 13.11 11.23"}, "run_times": ["search for the step's paths with the learned potential PET-MAD and D3(BJ) (98 atoms): 293 s on 16 vCPUs (AMD EPYC).", "starts for a second search with the learned potential PET-MAD and D3(BJ) (98 atoms): 182 s on 8 vCPUs (AMD EPYC).", "searches for saddles and their ends with a learned potential, and not DFT (98 atoms): 7 s on one shared H100.", "r²SCAN+rVV10 relaxation in VASP, with the learned potential PET-MAD choosing the steps, 2 runs (96 to 98 atoms): 263 to 360 s each on 16 vCPUs (AMD EPYC, Intel Xeon).", "r²SCAN+rVV10 single point in VASP, after a rough start in RPBE, 4 runs (96 to 98 atoms): 169 to 238 s each on 32 vCPUs (AMD EPYC).", "r²SCAN+rVV10 relaxation of a molecule in VASP, with the learned potential PET-MAD choosing the steps (2 atoms): 112 s on 8 vCPUs (AMD EPYC).", "r²SCAN+rVV10 single point of a molecule in VASP, after a rough start in RPBE (2 atoms): 94 s on 8 vCPUs (AMD EPYC).", "r²SCAN+rVV10 search for saddles and their ends in VASP, with the learned potential PET-MAD choosing the steps (98 atoms): 629 s on 32 vCPUs (AMD EPYC).", "search for the lowest product with the learned potential PET-MAD and D3(BJ) (98 atoms): 152 s on 16 vCPUs (Intel Xeon).", "rev-vdW-DF2 single point of a molecule in VASP, after a rough start in RPBE (2 atoms): 34 s on 8 vCPUs (AMD EPYC).", "RPBE single point of a molecule in VASP, after a rough start in RPBE (2 atoms): 20 s on 8 vCPUs (AMD EPYC).", "HSE06-D3(BJ) single point of a molecule in VASP, after a rough start in RPBE (2 atoms): 30 s on 8 vCPUs (AMD EPYC).", "rev-vdW-DF2 single point in VASP, after a rough start in RPBE, 2 runs (96 to 98 atoms): 161 to 202 s each on 16 vCPUs (AMD EPYC).", "RPBE single point in VASP, after a rough start in RPBE, 2 runs (96 to 98 atoms): 126 to 198 s each on 16 vCPUs (AMD EPYC).", "HSE06-D3(BJ) single point in VASP, after a rough start in RPBE, 2 runs (96 to 98 atoms): 163 to 251 s each on 32 vCPUs (AMD EPYC, Intel Xeon).", "r²SCAN+rVV10 force constants by finite differences in VASP, 2 runs (96 to 98 atoms): 2,661 to 4,185 s each on 32 vCPUs (AMD EPYC).", "r²SCAN+rVV10 force constants by finite differences in VASP (2 atoms): 263 s on 8 vCPUs (AMD EPYC)."]}